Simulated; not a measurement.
{"formula": "Ba3(AsO4)2", "space_group": "R-3m", "property": "point defect", "of": {"defect": "As vacancy"}, "method": {"name": "HSE06 supercell at one k-point, with the atoms held where r²SCAN left them after a search in PBEsol, and corrected for its size", "program": "VASP 6.6.1, with our DFT code for the band gap and the permittivities, and pydefect 0.10.1 for the correction", "known_error": "This sort of defect wasn't checked systematically, but donors' levels deeper than 0.1 eV were 0.3 eV from measured ones on average, and anion vacancies' 0.5 eV."}, "notes": ["Charges from +3 to −5 were calculated, in a supercell of 52 atoms whose images lie 9.7 Å apart. There, at one mean-value k-point, away from Γ, VASP relaxed 62 defect structures with PBEsol, and then, with r²SCAN, the best at each charge that the defect held. A relaxation stops, often at its first step in the second functional, once it is predicted to gain under 4 meV more in the first or 8 meV in the second, and that gain is counted. One that runs out of steps may have up to 50 meV left. The size correction (after Kumagai and Oba) uses a static permittivity of 10 to 23 by axis.", "Only the nearest neighbours are listed, so longer bonds may be left out.", "The remaining notes are on the crystal's structure and ground state.", "The gap in r²SCAN is typically 20 to 30% too narrow, by our tests."], "caution": "Some of these results are doubtful; see the notes after them.", "structure": {"cell": {"a": 5.783, "c": 21.291}, "sites": [["Ba", "3a", 0, 0, 0], ["Ba", "6c", 0, 0, 0.2061], ["As", "6c", 0, 0, 0.4071], ["O", "6c", 0, 0, 0.3279], ["O", "18h", 0.1595, 0.8405, 0.5659]], "relaxed_in": "r²SCAN", "starting_structure": "a measured one from the Crystallography Open Database"}, "values": {"host_band_gap_eV": 6.28, "stable_charges": [2, 1, -1, -3, -5], "further_charges_may_be_stable": true, "transition_levels": [{"charges": "+2/+1", "above_valence_band_eV": 1.71, "below_conduction_band_eV": 4.57}, {"charges": "+1/-1", "above_valence_band_eV": 3.17, "below_conduction_band_eV": 3.11}, {"charges": "-1/-3", "above_valence_band_eV": 3.75, "below_conduction_band_eV": 2.53}, {"charges": "-3/-5", "above_valence_band_eV": 4.5, "below_conduction_band_eV": 1.78}]}, "ground_state": {"method": "r²SCAN", "program": "our DFT code", "energy_above_hull_meV_per_atom": 0, "magnetic_order": "none"}, "notes_on_the_results": {"notes": ["VASP then ran HSE06 on nine of the defect's structures and on the perfect cell, with the atoms held. Those are the states that were stable in r²SCAN or might become so, and the hybrid hasn't tested any other charge. The valence-band top is the perfect cell's highest level, moved by r²SCAN's step from its k-point to the true top, and the gap of 6.3 eV is HSE06's by our DFT code.", "As the Fermi level rises through the gap, the defect's charge goes from +2 to +1, then −1, then −3, then −5. (+2/+1) lies 1.71 eV above the valence-band top and 4.57 eV below the conduction-band bottom. (+1/−1) lies 3.17 eV above the valence-band top and 3.11 eV below the conduction-band bottom. It takes more than one electron at once (negative U), and there the charge 0 lies 0.31 eV higher. (−1/−3) lies 3.75 eV above the valence-band top and 2.53 eV below the conduction-band bottom. It takes more than one electron at once, but there the charge −2 lies 0.09 eV higher, so near that a negative U isn't shown. (−3/−5) lies 4.50 eV above the valence-band top and 1.78 eV below the conduction-band bottom. It takes more than one electron at once (negative U), and there the charge −4 lies 0.47 eV higher.", "Counting from the valence-band top, the study from r²SCAN's energies, in the same gap, has (+3/+2) at 0.48 eV; (+2/+1) at 2.13 eV; (+1/−1) at 3.10 eV; (−1/−2) at 3.65 eV; (−2/−3) at 3.78 eV; (−3/−5) at 4.45 eV.", "At a charge of −5, its 4 nearest O (at first 1.69 Å away) move about 0.4 Å outwards. At a charge of −3, one O atom nearby moves 2.3 Å, into the empty site, and then has 1 O at 1.48 Å, while one other O atom moves 1.6 Å away from the site. At a charge of −1, one O atom nearby moves 1.7 Å, into the empty site, and then has 2 O at 1.47 Å, while one other O atom moves 1.6 Å away from the site. At a charge of +1, one O atom nearby moves 1.8 Å, into the empty site, and then has 2 O at 1.42 to 1.48 Å, while one other O atom moves 1.5 Å, and 4 atoms have between them formed 3 O–O bonds of 1.42 to 1.48 Å. At a charge of +2, with one unpaired electron and 85% of the atoms' spin on two O, one O atom nearby moves 2.2 Å, into the empty site, and then has 1 O at 1.29 Å, while one other O atom moves 1.4 Å, and 4 atoms have between them formed 2 O–O bonds of 1.29 Å.", "At a charge of +2, HSE06 leaves a force of 2.0 eV/Å, net of any in the perfect cell, on an atom, so that state might gain up to some tenths of an eV by relaxing.", "At a charge of −3 or above, the vacancy's holes can bond the anions around it in many ways. So further starting structures brought those anions together, or moved one towards the empty site. The most promising new structures, if any, were also relaxed in r²SCAN, and count where it finds them clearly lower. A still lower one isn't ruled out. At a charge of −5 the correction for the cell's size is 4.7 eV. It takes the charge as a point, and hasn't been tested here at so high a charge, so what rests on that state is less sure than usual.", "HSE06 often makes so wide a gap too narrow, by a few tenths of an eV or, in the widest, by over 2 eV, so levels may lie further from one edge or both than is given, and one just inside the true gap may be missed."]}, "run_times": {"this_property": ["Our DFT code, r²SCAN single point (13 atoms, 4×4×4 k-mesh): 7 s on 4 vCPUs (AMD EPYC).", "Our DFT code, HSE06 single point with band energies (13 atoms, 25 k-points, bands at 1 k-point): 20 s on 16 vCPUs (AMD EPYC).", "Our DFT code, r²SCAN single point with band energies (13 atoms, 108 k-points, bands at 4 k-points): 11 s on 4 vCPUs (AMD EPYC).", "Our DFT code, r²SCAN DFPT Γ-point phonons, permittivity and Born charges with their ground state (13 atoms, 4×4×4 k-mesh, further k-points of its own for the field's response): 24 s on 16 vCPUs (AMD EPYC).", "pydefect, finite-size charge corrections, 82 runs: 2 to 5 s each on 4 vCPUs, summing to 3.4 min.", "Its runs, timed or not, include those on the perfect crystal, and the semilocal search for the defect's structures."]}}